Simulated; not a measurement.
{"formula": "Hf2BiSb", "space_group": "P4mm", "property": "Mössbauer parameters", "of": {"nucleus": "121Sb"}, "method": {"name": "r²SCAN", "program": "our DFT code", "known_error": "In our tests its isomer shifts missed 16 measured ones by 0.5 mm/s on average, and its quadrupole couplings missed 83 measured ones of various elements, three of them Sb's, by 10% in the median."}, "notes": ["The parameters are for atoms at rest. Velocities are for the γ ray of 37.13 keV. The coupling is eQVzz, for the ground level's tabulated quadrupole moment Q of −543 mb (Stone, IAEA, INDC(NDS)-0833, 2021).", "The isomer shift is against InSb, from the density at the nucleus by a straight line that is fitted to the measured shifts of 16 sites. In our tests that line put InSb itself at +0.47 mm/s, and not at zero. How well it ranks similar crystals hasn't been tested.", "Spin–orbit coupling is left out, which can move the gradients at and beside Hf, Bi and Sb. In our tests it moved some heavy elements' by next to nothing, and Bi's in Bi₂Se₃ by over half."], "values": {"sites": {"Sb": {"isomer_shift_mm_per_s": 0.27, "quadrupole_coupling_mm_per_s": -2.64, "Vzz_1e21_V_per_m2": 6.01, "asymmetry": 0, "Vzz_axis": "along c (towards a neighbouring Hf)"}}}, "structure": {"cell": {"a": 3.826, "c": 6.892}, "sites": [["Hf", "1a", 0, 0, 0], ["Hf", "1b", 0.5, 0.5, 0.2682], ["Bi", "1a", 0, 0, 0.4514], ["Sb", "1b", 0.5, 0.5, 0.8392]], "relaxed_in": "r²SCAN", "starting_structure": "a calculated one from the Alexandria database"}, "ground_state": {"method": "r²SCAN", "program": "our DFT code", "energy_above_hull_meV_per_atom": 85, "magnetic_order": "none"}, "repeats": [{"of": "a Mössbauer calculation", "report": ["Mössbauer parameters of ¹²¹Sb, by VASP in r²SCAN, for the crystal at rest and without moments. Every atom is held where it was in our DFT code's calculation of the quadrupole splitting.", "Sb: quadrupole coupling eQVzz −2.70 mm/s, from Vzz = +6.15 along c (towards a neighbouring Hf) and η = 0.", "Vzz is in 10²¹ V/m², and the coupling is for Q = −543 mb.", "Spin–orbit coupling is left out, which can move the gradients at and beside Hf, Bi and Sb.", "By ABINIT in r²SCAN, with every atom held where it was in our DFT code's calculation, the isomer shift of ¹²¹Sb is +0.46 mm/s at Sb. ABINIT freezes the core electrons, so it has a straight-line calibration of its own, which misses 16 measured sites by 0.62 mm/s on average.", "ABINIT's shift is for our DFT code's structure, and comes from a line of its own, fitted to nearly the same measured crystals. The number of sites follows from the structure, which the repeat holds, so it isn't checked."]}], "notes_on_the_results": {"notes": ["By Löwdin's projections, Sb's valence shell holds 1.61 s and 3.61 p electrons, of which the p orbital along the axis of Vzz holds 1.20 electrons, and the two across it 1.20 each on average. These counts move charge from anions to cations, so they compare only between sites with like neighbours, and to about 0.03 electron. In our tests an imbalance of under 0.2 electron followed the gradient poorly. In a few test crystals an s electron was worth about −19 mm/s of shift, and a p electron +1."]}, "run_times": {"this_property": ["Our DFT code, r²SCAN single point with electric field gradients (4 atoms, 9,702 k-points): 34 s on 16 vCPUs (AMD EPYC).", "Our DFT code, r²SCAN single point with electric field gradients (4 atoms, 3,872 k-points): 53 s on 4 vCPUs (AMD EPYC).", "Our DFT code, r²SCAN single point (4 atoms, 2,016 k-points): 46 s on 4 vCPUs (AMD EPYC).", "Together these used 16 vCPU-minutes."]}}